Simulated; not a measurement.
{"formula": "KCe2NbO6", "space_group": "C2/m", "property": "magnetic ground state among collinear orders", "method": {"name": "r²SCAN+U (U = 1 eV on Ce)", "program": "dft", "known_error": "On oxides and halides of Ce and uranium we have tested it on only two measured magnets, which are too few to give its error."}, "notes": ["The moments are spins alone, and a site's is that within a sphere whose radius is about 0.4 of its atom's shortest bond.", "A label such as Ce1 counts that element's sites, in the structure's order.", "The electrons with a U may settle in several states, and this is the lowest that a search found in this cell. The moment on Ce is the spin alone, without the orbital moment, which opposes the spin and is usually larger.", "In our tests on UO₂, CeO₂ and CeF₃, the gap in r²SCAN+U was about 1 to 3 eV too narrow (against the measured gaps in Chen and Kaltsoyannis, J. Phys. Chem. C 126, 11426, 2022; Lukens et al., Chemical Science, 2023; and Itoh et al., Journal of Luminescence, 2009)."], "caution": "Some of these results are doubtful; see the notes after them.", "structure": {"cell": {"a": 12.633, "b": 5.743, "c": 8.832, "beta": 105.78}, "sites": [["K", "4i", 0.1151, 0, 0.4807], ["Ce", "4i", 0.1294, 0, 0.9286], ["Ce", "4i", 0.4103, 0, 0.7935], ["Nb", "4i", 0.3414, 0, 0.2975], ["O", "4g", 0, 0.2511, 0], ["O", "4i", 0.3239, 0, 0.4971], ["O", "8j", 0.0477, 0.2688, 0.7067], ["O", "8j", 0.237, 0.2323, 0.1694]], "relaxed_in": "r²SCAN+U (U = 1 eV on Ce)", "starting_structure": "a guess, made by putting other elements into another crystal's structure, and relaxing or resizing it with learned potentials"}, "values": {"magnetic_order": "antiferromagnetic", "kind_of_order_is_decided_in_this_method": false, "net_moment_μB_per_formula_unit": 0.0, "site_moments_μB": {"Ce1": [0.93, -0.93], "Ce2": [0.92, -0.92]}, "list_of_orders": [{"order": "spins opposed in all of the Ce2–Ce2 pairs at 3.73 Å, all of the Ce1–Ce1 pairs at 3.81 Å, all of the Ce1–Ce2 pairs at 4.04 Å and none of the Ce2–Ce2 pairs at 6.20 Å", "energy_meV_per_magnetic_atom": -0.5}, {"order": "spins opposed in all of the Ce2–Ce2 pairs at 3.73 Å, none of the Ce1–Ce1 pairs at 3.81 Å, all of the Ce1–Ce2 pairs at 4.04 Å and all of the Ce2–Ce2 pairs at 6.20 Å", "energy_meV_per_magnetic_atom": -0.4}, {"order": "the ground state's order (spins opposed in all of the Ce2–Ce2 pairs at 3.73 Å, all of the Ce1–Ce1 pairs at 3.81 Å, all of the Ce1–Ce2 pairs at 4.04 Å and all of the Ce2–Ce2 pairs at 6.20 Å)", "energy_meV_per_magnetic_atom": -0.4}, {"order": "parallel spins", "energy_meV_per_magnetic_atom": 0}]}, "ground_state": {"method": "r²SCAN+U", "program": "dft", "energy_above_hull_meV_per_atom": 0}, "notes_on_the_results": {"notes": ["By their coarse meshes of k-points, the list's energies can be several meV off.", "The lowest orders that were compared lie within 1 meV per magnetic atom of each other, so in this method the crystal would order only below about 10 K, if at all, unless other pairs of spins couple more strongly.", "The magnetic order is undecided, since the lowest states are too close to rank with confidence. One of them has a net moment of 1.0 μB per formula unit, and the values are for another. Spins are opposed in all of the Ce2–Ce2 pairs at 3.73 Å and in all of the Ce1–Ce1 pairs at 3.81 Å. The spins form alternating (100) layers, 2.7 to 3.4 Å apart.", "This is the lowest state found from 27 collinear starts. The list's distances and energies, per Ce, are from rougher runs with fewer k-points, on the structure relaxed from parallel spins. With the full k-points, and relaxed only where that promised a gain, this state lies 0.5 meV per Ce below parallel spins. Relaxing this order promised next to no gain, so its structure is the one to which the parallel start relaxed. The order that is lowest in the list has no final run to set against this one, so the pattern of the opposed spins is in doubt. The gap depends on the order: in r²SCAN+U and on the same k-points, another state, with a net moment of 1.0 μB per formula unit, has a gap that is 0.06 eV narrower. In the rougher runs, an opposed order at −0.4 meV per Ce has a gap in r²SCAN+U that is 0.12 eV wider than parallel spins'. The list leaves out further states, from −0.3 up."]}}